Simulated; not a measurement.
{"formula": "MgPSeS2", "space_group": "C2/m", "property": "band gap", "method": {"name": "HSE06, without phonons or spin–orbit coupling, but for the values that name the coupling", "program": "dft", "known_error": "In our tests on 150 semiconductors to which it gave 1 to 4 eV, HSE06 missed the measured gap by 0.3 eV on average, and was up to about 1 eV too narrow in ionic ones."}, "notes": ["HSE06's band edges were sought on its k-mesh, at points where the ground state's bands lie at or near their edges, and where its own levels pointed to a narrower gap. So a place that symmetry doesn't fix is usually taken from those bands, and is only rough.", "Coordinates of k are in the reciprocal axes of the conventional cell."], "structure": {"cell": {"a": 6.222, "b": 10.607, "c": 6.987, "beta": 106.26}, "sites": [["Mg", "4g", 0, 0.1696, 0], ["P", "4i", 0.4397, 0, 0.836], ["Se", "4i", 0.2545, 0, 0.2606], ["S", "8j", 0.2409, 0.3385, 0.239]], "relaxed_in": "r²SCAN+rVV10", "starting_structure": "a calculated one from the Open Quantum Materials Database"}, "values": {"band_gap_eV": 3.45, "gap_type": "indirect, but nearly direct", "valence_top_at": "near k = (0.61, 0, −0.6)", "conduction_bottom_at": "near k = (0.65, 0, −0.45)", "least_direct_gap_eV": 3.47, "least_direct_gap_at": "near k = (0.64, 0, −0.52)", "band_gap_with_spin_orbit_eV": 3.43}, "ground_state": {"method": "r²SCAN+rVV10", "program": "dft", "energy_above_hull_meV_per_atom": 5, "band_gap_eV": 2.8, "magnetic_order": "none"}, "notes_on_the_results": {"notes": ["At their nearest, the two edges' k-points lie 0.16 Å⁻¹ apart.", "The gap with spin–orbit coupling is HSE06's, less the 0.02 eV that the coupling takes from the gap in r²SCAN on this structure."]}, "run_times": {"this_property": ["HSE06 single point with band energies (10 atoms, 45 k-points, bands at 8 k-points): 19 s on 16 vCPUs (AMD EPYC).", "r²SCAN single point, 2 runs (10 atoms): 9 s (45 k-points) and 19 s (180 k-points) on 4 vCPUs (AMD EPYC).", "r²SCAN single point with band energies (10 atoms, 45 k-points, bands at 99 k-points): 7 s on 16 vCPUs (AMD EPYC).", "r²SCAN single point with band energies, 2 runs (10 atoms, 45 k-points): 10 s (bands at 11 k-points) and 13 s (bands at 33 k-points) on 4 vCPUs (AMD EPYC).", "r²SCAN+SOC single point with band energies (10 atoms, 45 k-points, with a search for the band edges over many further k-points): 16 s on 16 vCPUs (AMD EPYC).", "Together these used 15 vCPU-minutes.", "Of these, the runs added for a study of the band edges with spin–orbit coupling (methods run: r²SCAN, r²SCAN+SOC) used 9.5 vCPU-minutes.", "A calculation may also rest on runs that weren't added for it."]}}